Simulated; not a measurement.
{"formula": "Rb2AgSrI5", "space_group": "Cmc2_1", "property": "orbital make-up of the electronic states", "method": {"name": "r²SCAN+rVV10, with Löwdin's projections of the states", "program": "our DFT code", "known_error": "In our tests on 61 crystals, our DFT code and VASP agreed within 0.05 eV on a centre and 1 point on a share nine times in ten, but another choice of orbitals often changes a share by 10 to 60% of itself, and typically moves a centre by 0.1 eV, or by 0.3 for an early metal's d and 0.7 for a metal's p."}, "notes": ["Our DFT code projects the states on free atoms' orbitals, made orthogonal by Löwdin's method, and our own script averages over energy, so counts and shares are approximate.", "A shell's centre is the mean energy of the middle 80% of its filled states, over all its element's atoms, and its marks are the means around their 10% and 90% points. Its count includes its share of the bonds, so a formally empty shell has one too.", "Energies are from the valence-band top, and states are counted down to −12 eV, or −17 for Rb 4p and I 5p. A shell may have gaps between its marks, so its centre is a mean and needn't be a level. Weight in a distant band can pull a mark far out, and the centre too.", "The shares of the highest filled and the lowest empty state are means over any states that are degenerate with them. Those within 0.3 eV can differ, since a flatter band nearby can outweigh that state.", "The empty d shell of Sr is projected on for the shares, and not for the counts.", "The d shell of Sr is wide enough to take in part of the neighbours' states, so its weight in the filled states can be too high.", "These states are calculated without spin–orbit coupling, which would split I 5p and Rb 4p.", "The remaining notes are on the crystal's structure and ground state.", "r²SCAN+rVV10 puts Cu's and Ag's filled d levels too high, so such a compound's gap is typically 1 to 2 eV too narrow, and can close.", "With spin–orbit coupling a gap in r²SCAN+rVV10 is usually too narrow, so it needn't be nearer the real one than the gap without."], "caution": "Some of these results are doubtful; see the notes after them.", "values": {"filled_shells": {"Rb 4p": {"electrons_per_atom": 6.0, "centre_eV": -10.27, "lower_mark_eV": -10.4, "upper_mark_eV": -10.1}, "Ag 4d": {"electrons_per_atom": 9.9, "centre_eV": -2.78, "lower_mark_eV": -3.5, "upper_mark_eV": -1.0}, "I 5p": {"electrons_per_atom": 5.7, "centre_eV": -1.71, "lower_mark_eV": -3.1, "upper_mark_eV": -0.7}}, "shares_within_0.3_eV_of_the_valence_band_top_percent": {"I 5p": 77, "Ag 4d": 21, "Sr 4d": 1, "the rest": 2}, "shares_within_0.3_eV_of_the_conduction_band_bottom_percent": {"I 5p": 14, "Sr 4d": 3, "the rest": 83}, "shares_of_the_highest_filled_state_percent": {"I 5p": 78, "Ag 4d": 20, "Sr 4d": 1, "the rest": 2}, "shares_of_the_lowest_empty_state_percent": {"I 5p": 11, "the rest": 89}}, "structure": {"cell": {"a": 4.799, "b": 20.66, "c": 14.9}, "sites": [["Rb", "4a", 0, 0.1168, 0], ["Rb", "4a", 0, 0.1191, 0.3573], ["Ag", "4a", 0, 0.4474, 0.2658], ["Sr", "4a", 0, 0.1958, 0.6698], ["I", "4a", 0, 0.0374, 0.6668], ["I", "4a", 0, 0.2985, 0.0201], ["I", "4a", 0, 0.3067, 0.3235], ["I", "4a", 0, 0.3519, 0.679], ["I", "4a", 0, 0.4967, 0.9351]], "relaxed_in": "r²SCAN+rVV10", "starting_structure": "a calculated one from the Alexandria database"}, "ground_state": {"method": "r²SCAN+rVV10", "program": "our DFT code", "energy_above_hull_meV_per_atom": 0, "magnetic_order": "none"}, "notes_on_the_results": {"notes": ["The highest energy at which Rb 4p holds most of the states is −10.05 eV, and the next band begins 6.30 eV above that.", "The rest of the states lies in shells that aren't named, such as most elements' outer s, or in no orbital, as between the atoms. At the conduction-band bottom it is so large that the named shells are a poor description. Most metals' empty p shells aren't projected on, so their neighbours' counts and shares take in part of that weight.", "The remaining notes are on the crystal's structure and ground state.", "The ground state's band edges weren't searched for again with spin–orbit coupling, so its gap with that may be too wide."]}, "run_times": {"this_property": ["Our DFT code, r²SCAN+rVV10 single point with density of states, 2 runs (18 atoms, 108 k-points, 576-point k-mesh for the density of states): 6.4 to 7.4 min each on 16 vCPUs (Intel Xeon).", "Of these, the runs added for the analysis of the shells (methods run: r²SCAN+rVV10) used 2.0 vCPU-hours.", "Of these, the runs added for the analysis of the band edges (methods run: r²SCAN+rVV10) used 1.7 vCPU-hours.", "A calculation may also rest on runs that weren't added for it."]}}